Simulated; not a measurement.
{"formula": "C7H7BrO2", "space_group": "P2_1", "property": "relaxed structure and formation energy", "method": {"name": "r²SCAN+rVV10", "program": "dft", "known_error": "On molecular and organic crystals with hydrogen in our tests, none with a Hubbard U, it put 14 formation energies 0.1 eV per atom below their measured enthalpies, and made volumes 5% too small, on average. Its competing phases and elements may have used any of our builds. Put on one zero, their energies agreed within 0.13 meV per atom in nine of ten, but about one magnetic run in fifty ended in another state."}, "notes": ["A learned potential took the relaxation's first steps, and DFT finished it. No distortion of lower symmetry was looked for, except any that an order of spins or orbitals brings, so the crystal may be unstable against one.", "The hull is built from a list of measured and predicted phases of these elements, in the same method. Most of those were relaxed by a learned potential and then loosely by DFT, which in a few left the potential's cell as it was.", "The formation energy leaves out zero-point energy, which matters with so much hydrogen.", "The cohesive energy is relative to free atoms, and not to free molecules.", "An organic compound can lie far above the hull and still keep, since its bonds change only over high barriers.", "The groups are judged by their atoms' distances, and leave out bonds to metals.", "A label such as C1 counts that element's sites, in the structure's order.", "The formation energy is relative to graphite, H₂ molecules, O₂ molecules and solid Br₂.", "Our list of phases has no other structure of this formula, so none was compared.", "In a crystal of molecules, the gap in r²SCAN+rVV10 was typically 35 to 45% narrower than by G₀W₀ in our tests."], "structure": {"cell": {"a": 7.156, "b": 5.223, "c": 9.276, "beta": 92.73}, "sites": [["C", "2a", 0.0367, 0, 0.3154], ["C", "2a", 0.0523, 0.7625, 0.7104], ["C", "2a", 0.0913, 0.8227, 0.8662], ["C", "2a", 0.215, 0.6455, 0.6296], ["C", "2a", 0.2359, 0.7188, 0.9409], ["C", "2a", 0.3711, 0.5427, 0.8727], ["C", "2a", 0.3962, 0.6056, 0.7151], ["H", "2a", -0.006, 0.9485, 0.9176], ["H", "2a", 0.0252, 0.4138, 0.3468], ["H", "2a", 0.2341, 0.7196, 0.5218], ["H", "2a", 0.2571, 0.7604, 0.055], ["H", "2a", 0.3204, 0.3437, 0.8762], ["H", "2a", 0.4834, 0.4657, 0.6633], ["H", "2a", 0.5064, 0.5432, 0.9321], ["O", "2a", 0.11, 0.3978, 0.6165], ["O", "2a", 0.1785, 0.8908, 0.2898], ["Br", "2a", 0.4619, 0.4287, 0.3013]], "relaxed_in": "r²SCAN+rVV10", "before_relaxation": {"source": "a measured one from the Crystallography Open Database", "space_group": "P2_1", "cell": {"a": 7.205, "b": 5.31, "c": 9.434, "beta": 92.18}, "sites": [["C", "2a", 0.0335, 0, 0.3149], ["C", "2a", 0.0536, 0.7584, 0.7104], ["C", "2a", 0.0915, 0.8179, 0.8643], ["C", "2a", 0.217, 0.6465, 0.63], ["C", "2a", 0.2347, 0.7179, 0.9358], ["C", "2a", 0.3697, 0.5454, 0.8689], ["C", "2a", 0.3979, 0.6079, 0.7138], ["H", "2a", 0.011, 0.9295, 0.9112], ["H", "2a", 0.0128, 0.3966, 0.3427], ["H", "2a", 0.2345, 0.7299, 0.5364], ["H", "2a", 0.2525, 0.7574, 0.0336], ["H", "2a", 0.3243, 0.37, 0.876], ["H", "2a", 0.47, 0.4696, 0.6696], ["H", "2a", 0.4907, 0.556, 0.9219], ["O", "2a", 0.1144, 0.401, 0.6164], ["O", "2a", 0.1729, 0.8898, 0.2899], ["Br", "2a", 0.4646, 0.4269, 0.3006]]}}, "values": {"formation_energy_eV_per_atom": -0.211, "energy_above_hull_meV_per_atom": 265, "cohesive_energy_eV_per_atom": 4.77, "band_gap_eV": 4.73, "gap_is_direct": false, "least_direct_gap_eV": 4.82, "density_g_per_cm3": 1.95, "volume_Å3_per_atom": 10.19, "magnetic_order": "none", "covalent_groups_of_non_metals_per_formula_unit": {"C7H7BrO2": 1}, "dimensions_of_bonding": 0, "is_polar": true, "nearest_neighbours_Å": {"C–H": 1.08, "C–O": 1.2, "C–Br": 1.98}, "neighbours": {"C1": "2 O at 1.20 and 1.36 Å (126° apart) and 1 C at 1.53 Å", "C2": "1 H at 1.09 Å and 3 C (1 at 1.49, 1 at 1.53 and 1 at 1.54 Å)", "C3": "1 H at 1.08 Å and 2 C at 1.33 and 1.49 Å (C–C–C 121°)", "C4": "1 H at 1.09 Å, 1 O at 1.50 Å and 2 C at 1.50 and 1.54 Å", "C5": "1 H at 1.08 Å and 2 C at 1.33 and 1.50 Å (C–C–C 122°)", "C6": "2 H at 1.09 and 1.10 Å (106° apart) and 2 C at 1.50 and 1.52 Å (C–C–C 113°)", "C7": "1 H at 1.09 Å, 2 C at 1.50 and 1.52 Å (C–C–C 114°) and 1 Br at 1.98 Å", "H1, H2, H3, H4, H5, H6 and H7": "1 C at 1.08 to 1.10 Å", "O1": "2 C at 1.36 and 1.50 Å (91° apart)", "O2": "1 C at 1.20 Å", "Br": "1 C at 1.98 Å"}, "lowest_mixture_of_other_formulas": [{"formula": "C", "share_of_atoms": 0.382}, {"formula": "(H3O)Br·2H2O", "space_group": "Cc", "share_of_atoms": 0.324, "formation_energy_eV_per_atom": -0.978, "structure_is_from": "the Materials Project"}, {"formula": "CH4", "space_group": "I-43m", "share_of_atoms": 0.147, "formation_energy_eV_per_atom": -0.258, "structure_is_from": "the Materials Project"}, {"formula": "(H3O)Br", "space_group": "R3m", "share_of_atoms": 0.147, "formation_energy_eV_per_atom": -0.827, "structure_is_from": "the Materials Project"}], "energy_above_that_mixture_meV_per_atom": 265}, "measured": ["Measured at 100 K: a = 7.205 Å, b = 5.310 Å, c = 9.434 Å and β = 92.18° (Journal of the American Chemical Society, 2012; COD 4118234). The relaxed volume is 4.0% smaller. In the measured cell, the relaxed fractional coordinates put every atom but H within 0.05 Å of its measured place, and every H within 0.21 Å. A measured place of H is often rough, above all where it was found with X-rays, which hardly see H and put it too near the atom that it is bonded to.", "Measured: volume 10.61 Å³/atom (100 K, diffraction)."], "notes_on_the_results": {"notes": ["The strongest bonds, judged by their lengths, form separate C₇H₇O₂Br groups, and the shortest contact between those is H–H at 2.25 Å. Between atoms other than H it is O–Br at 3.15 Å.", "No moments survive from a start with parallel spins.", "The band gap is indirect, from the zone-boundary point k = (0, 0, 0.5) to a point near k = (0.5, 0.44, −0.5). The least direct gap lies at a point near k = (0, 0.22, 0). Here k is in the reciprocal axes of the conventional cell."]}, "run_times": {"relaxation_and_ground_state": ["The learned potential PET-MAD, first guess at the structure, which DFT may not use (34 atoms): 20 s on 4 vCPUs (AMD EPYC).", "r²SCAN+rVV10 single point (34 atoms, 32 k-points, spin-polarised): 8 s on 16 vCPUs (AMD EPYC).", "r²SCAN+rVV10 relaxation, 2 runs (34 atoms): 15 s (120 k-points, 2 steps) and 25 s (32 k-points, 14 steps) on 16 vCPUs (AMD EPYC).", "r²SCAN+rVV10 single point with band energies, 3 runs (34 atoms, 32 k-points): from 12 s (bands at 44 k-points) to 20 s (bands at 76 k-points) on 16 vCPUs (AMD EPYC), summing to 45 s.", "Together these used 26 vCPU-minutes."]}}